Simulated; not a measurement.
{"formula": "AgCrSnCl6", "space_group": "P312", "property": "electric field gradients and quadrupole couplings", "method": {"name": "r²SCAN+U+rVV10 (U = 1 eV on Cr)", "program": "dft", "known_error": "In our tests on 74 crystals, none a known magnet or with a U, 83 quadrupole couplings lay typically 10% from the measured ones, but small ones can be far off, and in four salts with nearly degenerate d orbitals Fe's Mössbauer splittings were mostly 1.6 to 3 times too large."}, "notes": ["The gradients are for atoms at rest. Vzz is the tensor's principal value of largest size. A coupling is the size of eQVzz/h, for the isotope's tabulated quadrupole moment Q (Stone, IAEA, INDC(NDS)-0833, 2021).", "Spin–orbit coupling is left out, which can move the gradients at and beside Sn. In our tests it moved some heavy elements' by next to nothing, and Bi's in Bi₂Se₃ by over half.", "The gradients are those of the magnetic state, whose order, uneven filling of the orbitals or slight distortion can give a site a gradient or an asymmetry that the structure's symmetry forbids. Where it makes a site's atoms differ, the largest is given. An NQR line leaves out the hyperfine field of that order, which would split it.", "The remaining notes are on the crystal's structure and ground state.", "In our tests on five chlorides and bromides, the gap in r²SCAN with a U was up to 1.5 eV too narrow.", "r²SCAN+U+rVV10 can choose the wrong magnetic order, or give one to a crystal that really has none."], "values": {"sites": {"Ag": {"Vzz_1e21_V_per_m2": 2.08, "asymmetry": 0.0}, "Cr": {"Vzz_1e21_V_per_m2": -0.149, "asymmetry": 0.15, "isotope": "53Cr", "quadrupole_coupling_size_MHz": 0.539, "highest_NQR_line_MHz": 0.27}, "Sn": {"Vzz_1e21_V_per_m2": -0.6, "asymmetry": 0.0}, "Cl": {"Vzz_1e21_V_per_m2": 12.6, "asymmetry": 0.78, "Vzz_axis": "at 13° to its shortest bond (to Cr)", "isotope": "35Cl", "quadrupole_coupling_size_MHz": 25.0, "highest_NQR_line_MHz": 13.7}}}, "structure": {"cell": {"a": 6.564, "c": 5.926}, "sites": [["Ag", "1a", 0, 0, 0], ["Cr", "1c", "1/3", "2/3", 0], ["Sn", "1f", "2/3", "1/3", 0.5], ["Cl", "6l", 0.0413, 0.3706, 0.2325]], "relaxed_in": "r²SCAN+U+rVV10 (U = 1 eV on Cr)", "starting_structure": "a calculated one from the Alexandria database"}, "ground_state": {"method": "r²SCAN+U+rVV10", "program": "dft", "energy_above_hull_meV_per_atom": 65, "magnetic_order": "antiferromagnetic"}, "notes_on_the_results": {"notes": ["By Löwdin's projections, Cl's p orbital along the axis of Vzz holds 1.68 electrons, and the two across it 1.90 each on average. These counts move charge from anions to cations, so they compare only between sites with like neighbours, and to about 0.03 electron. In our tests such counts followed large changes of a gradient, but not always those of about 10%."]}, "run_times": {"this_property": ["r²SCAN+U+rVV10 single point with electric field gradients (18 atoms, 144 k-points, spin-polarised): 91 s on 16 vCPUs (Intel Xeon).", "r²SCAN+U+rVV10 single point (18 atoms, 144 k-points, spin-polarised): 1.9 min on 16 vCPUs (Intel Xeon).", "Together these used 55 vCPU-minutes."]}}